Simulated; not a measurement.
{"formula": "ScIn2Sn", "space_group": "P4/mmm", "property": "plasma frequency and Fermi velocity", "method": {"name": "r²SCAN", "program": "The DFT code and BoltzTraP2 26.3.1", "known_error": "In our tests on 28 metals, its plasma frequencies missed the measured ones by 13% in the median and were mostly too high, most of all in the magnets Fe and FeSn, at 1.7 and 2.6 times the measured."}, "notes": ["BoltzTraP2 interpolated the bands from 1320 irreducible k-points. The sums over the Fermi surface are at 300 K, without spin–orbit coupling. The plasma frequency is Drude's, unscreened. All electrons are taken to have one mean free path λ, which isn't calculated. Correlations that make electrons heavier are left out.", "The remaining notes are on the crystal's structure and ground state.", "r²SCAN puts grey tin, the reference for Sn, about 0.1 eV per atom too far below white tin, the metal (against the real difference in Mehl et al., arXiv:2010.07168). So a metal's formation energy can be about 0.1 eV too high for each Sn atom, as our fit to measured intermetallics also finds, with a wide scatter. That changes its energy above the hull only where elemental Sn is a competing phase."], "values": {"plasma_frequency_eV": 6.12, "rms_fermi_velocity_1e5_m_per_s": 8.56, "resistivity_times_mean_free_path_1e-16_ohm_m2": 12.4, "lowest_plasma_frequency_eV": 6.06, "highest_plasma_frequency_eV": 6.24, "resistivity_times_mean_free_path_along_best_axis_1e-16_ohm_m2": 12.0, "resistivity_times_mean_free_path_along_worst_axis_1e-16_ohm_m2": 12.7}, "structure": {"cell": {"a": 4.402, "c": 4.799}, "sites": [["Sc", "1a", 0, 0, 0], ["In", "2e", 0, 0.5, 0.5], ["Sn", "1c", 0.5, 0.5, 0]], "relaxed_in": "r²SCAN", "starting_structure": "a calculated one, made by putting other elements into a structure from the Materials Project or the Crystallography Open Database and relaxing it with the learned potential PET-OMat"}, "ground_state": {"method": "r²SCAN", "program": "dft", "energy_above_hull_meV_per_atom": 38, "magnetic_order": "none"}, "notes_on_the_results": {"notes": ["The plasma frequency is 6.06 eV in the ab plane and 6.24 along c, with a root mean square of 6.12. On their own k-mesh, these sums have 0.46 states per eV and atom at the Fermi level.", "The resistivity times λ is 12.7 × 10⁻¹⁶ Ω m² in the ab plane and 12.0 along c, with a harmonic mean of 12.4."]}, "run_times": {"this_property": ["r²SCAN single point with band energies, 6 runs (4 atoms, 490 k-points): from 9 s (bands at 90 k-points) to 19 s (bands at 504 k-points) on 4 vCPUs (AMD EPYC), summing to 78 s.", "r²SCAN single point with band energies (4 atoms, 490 k-points, bands at 1,320 k-points): 11 s on 16 vCPUs (AMD EPYC).", "BoltzTraP2, band interpolation and Boltzmann transport, 4 runs (4 atoms, 4 bands): from 9 s (90 irreducible k-points) to 19 s (1,320 irreducible k-points) on 4 vCPUs (AMD EPYC), summing to 47 s.", "Together these used 11 vCPU-minutes."]}}